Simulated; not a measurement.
{"formula": "Sr4ZnRe2O12", "space_group": "R-3m", "property": "Seebeck coefficient against doping and temperature", "of": {"carriers": "electrons"}, "method": {"name": "Boltzmann equation at a constant relaxation time, on r²SCAN's bands with spin–orbit coupling", "program": "The DFT code and BoltzTraP2 26.3.1", "known_error": "In our only tests with gaps over 1 eV in r²SCAN, on three oxides and TiCoSb, whose gaps reach 2.2 eV, it fell short of all 14 measured coefficients, typically by a third. Our checks add no k-points between the lines that a note describes, so a value can occasionally be off by several times what they show, above all where many bands cross near an edge, as in a supercell."}, "notes": ["Each mass is that of one parabolic band with as many electrons and the same conductivity or Seebeck coefficient.", "The values without an axis are for grains of all orientations side by side.", "While one sign of carrier conducts, the coefficient depends on how the relaxation time changes with energy, and not on its length. The second set of values has scattering in proportion to the density of states, which in doped crystals missed measurements by more, nearly always falling short, and sometimes had the wrong sign.", "Doping only moves the Fermi level in the static crystal's bands, which is crude at 10²¹ per cm³. Phonon drag and polarons are left out, and whether the crystal can be so doped or so heated isn't calculated.", "The remaining notes are on the crystal's structure and ground state.", "The gap of an oxide of Zn, Cd, In or tetravalent Sn in r²SCAN is often half the real one."], "caution": "Some of these results are doubtful; see the notes after them.", "values": {"net_doping_per_cm3": [1e+18, 1e+19, 1e+20, 1e+21], "seebeck_coefficient_microvolt_per_K": {"300 K": [-735, -536, -339, -147], "600 K": [-792, -594, -396, -197], "900 K": [-821, -622, -424, -225]}, "seebeck_coefficient_with_scattering_by_density_of_states_microvolt_per_K": {"300 K": [-690, -492, -296, -115], "600 K": [-767, -568, -370, -176], "900 K": [-807, -608, -410, -213]}, "seebeck_coefficient_by_axis_microvolt_per_K": {"a": {"300 K": [-735, -536, -339, -147], "600 K": [-794, -595, -397, -199], "900 K": [-824, -625, -427, -228]}, "c": {"300 K": [-735, -536, -339, -147], "600 K": [-788, -589, -390, -191], "900 K": [-810, -611, -412, -212]}}, "conductivity_over_relaxation_time_1e18_per_ohm_m_s": {"300 K": [0.011, 0.11, 1.1, 10], "600 K": [0.0078, 0.077, 0.77, 7.0], "900 K": [0.0056, 0.056, 0.56, 5.2]}, "conductivity_over_relaxation_time_by_axis_1e18_per_ohm_m_s": {"a": {"300 K": [0.014, 0.14, 1.3, 12], "600 K": [0.0093, 0.093, 0.92, 8.4], "900 K": [0.0068, 0.068, 0.68, 6.3]}, "c": {"300 K": [0.0071, 0.071, 0.7, 6.3], "600 K": [0.0048, 0.047, 0.47, 4.3], "900 K": [0.0033, 0.033, 0.33, 3.0]}}, "fermi_level_above_the_conduction_band_bottom_eV": {"300 K": [-0.16, -0.1, -0.04, 0.03], "600 K": [-0.38, -0.26, -0.14, -0.01], "900 K": [-0.62, -0.44, -0.26, -0.07]}, "conductivity_mass_in_electron_masses": {"300 K": [2.5, 2.5, 2.5, 2.8], "600 K": [3.6, 3.6, 3.7, 4.0], "900 K": [5.0, 5.0, 5.0, 5.4]}, "seebeck_mass_in_electron_masses": {"300 K": [6.5, 6.5, 6.4, 5.9], "600 K": [5.1, 5.1, 5.0, 4.7], "900 K": [4.2, 4.2, 4.2, 3.9]}, "highest_power_factor_over_relaxation_time_1e10_W_per_m_K2_s": {"300 K": 23, "600 K": 27, "900 K": 26}, "doping_at_that_power_factor_per_cm3": {"300 K": 7e+20, "600 K": 1e+21, "900 K": 1e+21}, "seebeck_coefficient_at_that_power_factor_microvolt_per_K": {"300 K": -178, "600 K": -197, "900 K": -225}, "gap_of_these_bands_eV": 2.27}, "structure": {"cell": {"a": 5.545, "c": 26.838}, "sites": [["Sr", "6c", 0, 0, 0.1318], ["Sr", "6c", 0, 0, 0.2922], ["Zn", "3a", 0, 0, 0], ["Re", "6c", 0, 0, 0.4213], ["O", "18h", 0.1582, 0.8418, 0.6227], ["O", "18h", 0.1622, 0.8378, 0.4566]], "relaxed_in": "r²SCAN", "starting_structure": "a calculated one from the Materials Cloud three-dimensional crystals database, as copied in the data set Massive Atomic Diversity"}, "ground_state": {"method": "r²SCAN", "program": "dft", "energy_above_hull_meV_per_atom": 7, "magnetic_order": "none"}, "notes_on_the_results": {"notes": ["The bands have a gap of 2.27 eV, against a gap of 2.32 eV without spin–orbit coupling.", "Within 0.3 eV of their bottom, the conduction bands have minima at the zone-boundary point k = (0, 0, 1.5) (one valley), at a point near k = (0.43, 0, 1.14) (6 valleys, 0.01 eV higher), at the zone-boundary point k = (0, 0.5, 1) (3 valleys, 0.08 eV higher), at Γ (one valley, 0.17 eV higher) and further off at other points. Here k is in the reciprocal axes of the conventional cell. Valleys with a barrier of under 15 meV between them count as one. Where two bands cross, the interpolation can make the crossing look like a valley.", "The sums count the calculated bands' states within 1.2 eV of the band edges, with BoltzTraP2's limit on the Fermi function's argument (fd._FD_XMAX) set to 60. For the second set, our script finds the mean squared velocity at each energy in bins of 0.005 meV, on up to eight randomly shifted k-meshes.", "BoltzTraP2 interpolated the bands from 221 k-points that symmetry leaves distinct, and misses further points near the edges by about 1 meV. The crystal's lattice planes lie up to 8.9 Å apart, so each k-point near a band edge was put on a line of 16 across the zone, at right angles to those planes. As a check, the sums were repeated with lines of half as many, and with a Fourier series that is smoother from one line to the next, each time with other random shifts. That changes the given tables of Seebeck coefficients and conductivities by 3% or less, with a coefficient's size taken as at least 86 μV/K and at most 500.", "The highest power factor is sought among the dopings of 10¹⁷ to 10²¹ per cm³ that give the coefficient the carriers' own sign, and leave the Fermi level within 0.5 eV of the gap. At 600 and 900 K it is still rising at one of those limits."]}, "run_times": {"this_property": ["r²SCAN+SOC single point with band energies, 2 runs (19 atoms, 32 k-points): 17 s (bands at 28 k-points) and 42 s (bands at 97 k-points) on 16 vCPUs.", "r²SCAN+SOC single point with band energies (19 atoms, 32 k-points, bands at 134 k-points): 2.2 min on 16 vCPUs (Intel Xeon).", "BoltzTraP2, band interpolation and Boltzmann transport, 3 runs (19 atoms, 19 bands): from 24 s (113 irreducible k-points) to 29 s (221 irreducible k-points) on 4 vCPUs (AMD EPYC), summing to 78 s.", "BoltzTraP2, band interpolation and search for valleys (19 atoms, 19 bands, 93 irreducible k-points): 3 s on 4 vCPUs (AMD EPYC).", "Together these used 57 vCPU-minutes."]}}